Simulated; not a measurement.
{"formula": "Cd4BeTe5", "space_group": "I-4", "property": "piezoelectric response", "method": {"name": "r²SCAN+rVV10, from the Berry phases and stresses of strained cells, the Born charges and the vibrations at Γ, at 0 K, with the response to a field in r²SCAN", "program": "dft", "known_error": "In our tests of r²SCAN on three crystals like wurtzite, d₃₃ was 2 to 20% from the measured one, and a soft crystal's coefficients, or those whose electrons' and atoms' parts largely cancel, can be much further off."}, "notes": ["The coefficients are the independent ones of one domain, in Voigt's notation, with x along a and y in the plane of a and b. e is for a held strain, and d for a free crystal.", "The values leave out spin–orbit coupling.", "The remaining notes are on the crystal's structure and ground state.", "The gap in r²SCAN+rVV10 is typically 20 to 30% too narrow, by our tests.", "With spin–orbit coupling a gap in r²SCAN+rVV10 is usually too narrow, so it needn't be nearer the real one than the gap without."], "caution": "Some of these results are doubtful; see the notes after them.", "values": {"largest_longitudinal_e_C_per_m2": 0.09, "largest_longitudinal_d_pC_per_N": 2.0, "largest_shear_d_pC_per_N": 3.9, "size_of_hydrostatic_d_pC_per_N": 0.0, "largest_longitudinal_g_mV_m_per_N": 21.9, "largest_thickness_coupling_k2_percent": 0.1, "largest_shear_thickness_coupling_k2_percent": 0.3, "largest_clamped_film_e31f_C_per_m2": 0.09, "largest_harvesting_figure_GPa": 0.1, "e_C_per_m2": {"e14": 0.07, "e15": 0.04, "e31": 0.06, "e36": 0.07}, "d_pC_per_N": {"d14": 2.9, "d15": 1.7, "d31": 1.4, "d36": 2.8}, "elastic_constants_GPa": {"C11": 64.0, "C12": 33.6, "C13": 38.8, "C33": 61.7, "C44": 23.4, "C66": 18.9, "C16": 6.3}}, "structure": {"cell": {"a": 9.977, "c": 6.362}, "sites": [["Cd", "8g", 0.1027, 0.2914, 0.4993], ["Be", "2a", 0, 0, 0], ["Te", "2c", 0, 0.5, 0.25], ["Te", "8g", 0.0872, 0.817, 0.7801]], "relaxed_in": "r²SCAN+rVV10", "starting_structure": "a calculated one, made by putting other elements into a structure from the Materials Project or the Crystallography Open Database and relaxing it with the learned potential PET-OMat"}, "ground_state": {"method": "r²SCAN+rVV10", "program": "dft", "energy_above_hull_meV_per_atom": 11, "magnetic_order": "none"}, "notes_on_the_results": {"notes": ["The longitudinal e is largest in size along (x, y, z) = (0.72, 0.38, 0.58), at +0.09 C/m². Of that, −0.69 comes from the electrons with the atoms held, and +0.78 from the atoms' shifts.", "A plate's most nearly longitudinal thickness vibration has a coupling k² of up to 0.1%, with the plate's normal along (x, y, z) = (0.72, 0.39, 0.57). Along it, the static permittivity with the cell held is 10.4, and the stiffness against stretching is 77 GPa. A shear thickness vibration's k² is up to 0.3%, with the normal along (x, y, z) = (0.21, 0.68, 0.71). Its motion is along (x, y, z) = (0.95, −0.30, 0.01), with an e of 0.08 C/m² in size and a stiffness at zero field of 23.5 GPa. The static permittivity along that normal is 10.4.", "In a film that its substrate holds in the plane, the transverse coefficient e₃₁,f, which is the charge on its faces for a stretch in the plane, is up to 0.09 C/m² in size, with the film's normal along c. With that normal, e₃₁,f is −0.09 C/m² for a stretch along (x, y, z) = (−0.42, 0.91, 0.00), against +0.09 for one across that. Of the −0.09, +0.59 comes from the electrons with the atoms held, and −0.68 from the atoms' shifts, to which the vibration at 146 cm⁻¹ (59% Te and 41% Cd, by kinetic energy) gives −0.38. The harvesting figure e₃₁,f²/ε is up to 0.1 GPa, with the normal along (x, y, z) = (0.72, 0.37, 0.58), where the film's relative permittivity is 10.4.", "In size, the largest longitudinal d is 2.0 pC/N, along (x, y, z) = (0.73, 0.37, 0.58). The largest voltage coefficient g of a plate with electrodes on its faces, which is d over the free crystal's permittivity, both along its normal, is 21.9 mV m/N, along (x, y, z) = (0.73, 0.37, 0.58). The largest shear coefficient of any cut is 3.9 pC/N in size, with the field along c, and the shear in the plane normal to the field. The crystal isn't polar, so an equal pressure on all sides gives no polarisation.", "No total e here reaches 0.1 C/m², and two programs' values can differ by 0.02 C/m², so e and the figures that follow from it are rough."]}, "run_times": {"this_property": ["r²SCAN+rVV10 finite-difference Γ-point phonons with their ground state (10 atoms, 45 k-points): 2.9 min on 4 vCPUs (AMD EPYC 9R45).", "r²SCAN DFPT permittivity and Born charges with their ground state (10 atoms, 45 k-points, 6×6×6 k-mesh for the density and further k-points of its own for the field's response): 5.7 min on 4 vCPUs (Intel Xeon 6975P-C).", "r²SCAN+rVV10 single point with Berry-phase polarisation, 5 runs (10 atoms, 6×6×6 k-mesh): 2.1 to 4.6 min each on 4 vCPUs, summing to 15 min.", "Together these used 95 vCPU-minutes."]}}